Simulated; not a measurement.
{"formula": "Ag7Ga", "space_group": "Fm-3m", "property": "Bader charges", "method": {"name": "r²SCAN, with Bader's analysis of the density", "program": "our DFT code", "known_error": "In our tests on over 100 crystals, our DFT code's and VASP's mean charges of an element differed by 0.01 e in the median, and by about 0.3 e at most, in perchlorates, where our DFT code's match a calculation with all the electrons."}, "notes": ["A Bader charge is not an oxidation state: in a salt it's usually smaller, and in an alloy it also counts how the atoms share the space.", "Our own script averages the atoms' charges, and gives any maximum of the density on a bond between two like atoms of a non-metal or metalloid to those atoms.", "Electrons between the atoms, as in an electride, count as an atom's unless the density has a maximum there."], "values": {"mean_charges_e": {"Ag": -0.04, "Ga": 0.26}, "mean_basin_volumes_Å3": {"Ag": 17.2, "Ga": 15.8}}, "structure": {"cell": {"a": 8.172}, "sites": [["Ag", "4a", 0, 0, 0], ["Ag", "24d", 0, 0.25, 0.25], ["Ga", "4b", 0.5, 0.5, 0.5]], "relaxed_in": "r²SCAN", "starting_structure": "a calculated one from the Alexandria database"}, "ground_state": {"method": "r²SCAN", "program": "our DFT code", "energy_above_hull_meV_per_atom": 11, "magnetic_order": "none"}, "run_times": {"this_property": ["Our DFT code, r²SCAN single point with Bader charges (8 atoms, 9×9×9 k-mesh): 12 s on 4 vCPUs (AMD EPYC)."]}}